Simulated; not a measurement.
{"formula": "Li3Mg2F7", "space_group": "Cmc2_1", "property": "band gap", "method": {"name": "HSE06, without phonons or spin–orbit coupling, but for the values that name the coupling", "program": "dft"}, "values": {"band_gap_eV": 9.94, "gap_type": "direct", "valence_top_at": "Γ", "conduction_bottom_at": "Γ", "least_direct_gap_eV": 9.94, "band_gap_with_spin_orbit_eV": 9.94}, "structure": {"cell": {"a": 17.777, "b": 5.07, "c": 5.194}, "sites": [["Li", "4a", 0, 0.2484, 0], ["Li", "8b", 0.2031, 0.2738, 0.0788], ["Mg", "8b", 0.1048, 0.2476, 0.5297], ["F", "4a", 0, 0.1173, 0.6036], ["F", "8b", 0.0758, 0.4194, 0.2037], ["F", "8b", 0.1349, 0.0806, 0.8527], ["F", "8b", 0.2074, 0.3757, 0.453]], "relaxed_in": "r²SCAN", "starting_structure": "a calculated one from the Alexandria database"}, "ground_state": {"method": "r²SCAN", "program": "dft", "energy_above_hull_meV_per_atom": 35, "band_gap_eV": 8.57, "magnetic_order": "none"}, "notes_on_the_results": {"notes": ["Spin–orbit coupling doesn't change the gap in r²SCAN on this structure, and so is taken not to change HSE06's."], "on_the_method": {"known_error": "In our tests on 19 halides to which it gave over 6 eV, HSE06 was 2 eV narrower than the measured gap on average."}}, "run_times": {"this_property": ["HSE06 single point with band energies (24 atoms, 36 k-points, bands at 3 k-points): 45 s on 16 vCPUs (Intel Xeon).", "r²SCAN+SOC single point with band energies (24 atoms, 48 k-points, with a search for the band edges over many further k-points): 59 s on 16 vCPUs (Intel Xeon).", "Together these used 28 vCPU-minutes.", "Of these, the runs added for a study of the band edges with spin–orbit coupling (methods run: r²SCAN+SOC) used 16 vCPU-minutes.", "A calculation may also rest on runs that weren't added for it."]}}